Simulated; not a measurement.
{"formula": "CuMgCoF6", "space_group": "C2/c", "property": "Bader charges", "method": {"name": "r²SCAN+U (U = 2.3 eV on Co), with Bader's analysis of the density", "program": "our DFT code", "known_error": "In our tests on over 100 crystals, our DFT code's and VASP's mean charges of an element differed by 0.01 e in the median, and by about 0.3 e at most, in perchlorates, where our DFT code's match a calculation with all the electrons."}, "notes": ["A Bader charge is not an oxidation state: in a salt it's usually smaller, and in an alloy it also counts how the atoms share the space.", "Our own script averages the atoms' charges, and gives any maximum of the density on a bond between two like atoms of a non-metal or metalloid to those atoms.", "The remaining notes are on the crystal's structure and ground state.", "r²SCAN+U can choose the wrong magnetic order, or give one to a crystal that really has none."], "caution": "The crystal's structure or ground state is in some doubt; see the notes after the results.", "structure": {"cell": {"a": 5.109, "b": 8.927, "c": 8.786, "beta": 91.08}, "sites": [["Cu", "4a", 0, 0, 0], ["Mg", "4e", 0, 0.3213, 0.25], ["Co", "4e", 0, 0.6545, 0.25], ["F", "8f", 0.1554, 0.1525, 0.375], ["F", "8f", 0.1718, 0.4864, 0.3708], ["F", "8f", 0.1814, 0.1826, 0.8654]], "relaxed_in": "r²SCAN+U (U = 2.3 eV on Co)", "starting_structure": "a calculated one from the Alexandria database"}, "values": {"mean_charges_e": {"Cu": 1.45, "Mg": 1.79, "Co": 1.54, "F": -0.8}, "mean_basin_volumes_Å3": {"Cu": 9.1, "Mg": 4.4, "Co": 9.1, "F": 12.9}}, "ground_state": {"method": "r²SCAN+U", "program": "our DFT code", "energy_above_hull_meV_per_atom": 59, "magnetic_order": "ferrimagnetic", "kind_of_order_is_decided_in_this_method": false}, "notes_on_the_results": {"notes": ["The remaining notes are on the crystal's structure and ground state.", "The crystal's relaxation began in space group P-31c with 18 atoms in the primitive cell, and didn't keep that symmetry.", "The magnetic order is undecided, since the lowest states are too close to rank with confidence.", "The crystal has moments on Cu, which has no U, and in our tests on such compounds the gap in r²SCAN+U was typically a third of HSE06's."]}, "run_times": {"this_property": ["Our DFT code, r²SCAN+U single point with Bader charges (36 atoms, 90 k-points, spin-polarised): 97 s on 16 vCPUs (AMD EPYC)."]}}